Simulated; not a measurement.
{"series": "The ions of TiClₙ, in the gas", "what_changes": "the number of Cl ligands, n", "about": "These values are gathered from the members' own records, and the series may have further members that aren't given here. A pair of members is compared in the methods that have both. The methods disagree on it if two put it in opposite orders, each by more than any stated margin, and it's otherwise too close to tell if one is within that margin. Signs are counted likewise. A percentage is null where the mean size is within the margin. Agreement between methods doesn't show that they're right.", "quantities": [{"quantity": "the vertical ionisation energy, in eV", "methods_and_checks": ["Single points in PySCF, in a triple-zeta basis with diffuse functions (quadruple zeta for CCSD(T)), on ωB97X-D3(BJ) structures, with a shared spin–orbit shift and, unless the value is vertical, zero-point energy. A member may never have been made. The check that follows covers only the members that are marked as within it. On 24 measured vertical ionisation energies of transition metals' compounds (d⁰ and d¹⁰ halides and oxides, metallocenes and two carbonyls), ωB97M-V is off by a mean of 0.22 eV (2.3%), which passes the limit of 5% that was set beforehand, as do its trends."], "members": [{"member": "TiCl", "note": "It's within the check.", "ωB97M-V": 6.96, "PBE0-D3(BJ)": 7.12, "r²SCAN-D4": 7.24, "B2GP-PLYP-D3(BJ)": 7.0, "CCSD(T)": 7.05}, {"member": "TiCl3", "note": "It's within the check. CCSD(T) is unsure, since its triples move it by 0.82 eV for this value.", "ωB97M-V": 9.45, "PBE0-D3(BJ)": 9.24, "r²SCAN-D4": 8.87, "B2GP-PLYP-D3(BJ)": 8.96, "CCSD(T)": 9.1}, {"member": "TiCl4", "note": "It's within the check.", "ωB97M-V": 11.83, "PBE0-D3(BJ)": 11.47, "r²SCAN-D4": 11.17, "B2GP-PLYP-D3(BJ)": 11.67, "CCSD(T)": 11.81}], "agreement": {"margin": 0.05, "all methods": {"on_each_member's_sign": {"agree": 3, "disagree": 0}, "on_each_pair's_order": {"agree": 3, "disagree": 0}}, "PBE0-D3(BJ) against ωB97M-V": {"on_each_member's_sign": {"agree": 3, "disagree": 0}, "on_each_pair's_order": {"agree": 3, "disagree": 0}, "mean_difference": -0.137, "mean_absolute_difference_as_percent_of_the_mean_size": 2.6, "mean_absolute_difference_in_changes_between_members_as_percent_of_their_mean_size": 10.7}, "r²SCAN-D4 against ωB97M-V": {"on_each_member's_sign": {"agree": 3, "disagree": 0}, "on_each_pair's_order": {"agree": 3, "disagree": 0}, "mean_difference": -0.32, "mean_absolute_difference_as_percent_of_the_mean_size": 5.4, "mean_absolute_difference_in_changes_between_members_as_percent_of_their_mean_size": 19.3}, "B2GP-PLYP-D3(BJ) against ωB97M-V": {"on_each_member's_sign": {"agree": 3, "disagree": 0}, "on_each_pair's_order": {"agree": 3, "disagree": 0}, "mean_difference": -0.203, "mean_absolute_difference_as_percent_of_the_mean_size": 2.4, "mean_absolute_difference_in_changes_between_members_as_percent_of_their_mean_size": 10.9}, "CCSD(T) against ωB97M-V": {"on_each_member's_sign": {"agree": 3, "disagree": 0}, "on_each_pair's_order": {"agree": 3, "disagree": 0}, "mean_difference": -0.0933, "mean_absolute_difference_as_percent_of_the_mean_size": 1.6, "mean_absolute_difference_in_changes_between_members_as_percent_of_their_mean_size": 9.0}}}, {"quantity": "the adiabatic ionisation energy, in eV", "methods_and_checks": ["Single points in PySCF, in a triple-zeta basis with diffuse functions (quadruple zeta for CCSD(T)), on ωB97X-D3(BJ) structures, with a shared spin–orbit shift and, unless the value is vertical, zero-point energy. A member may never have been made. Each ion has the lowest form that any start reached. Other isomers weren't searched for, and may lie lower. The check that follows covers only the members that are marked as within it. On 23 measured adiabatic ionisation energies of transition metals' compounds (small oxides, carbonyls, Cp compounds and three monofluorides), ωB97M-V is off by a mean of 0.22 eV (2.9%), which passes the limit of 5% that was set beforehand, as do its trends."], "members": [{"member": "TiCl", "ωB97M-V": 6.91, "PBE0-D3(BJ)": 7.06, "r²SCAN-D4": 7.18, "B2GP-PLYP-D3(BJ)": 6.96, "CCSD(T)": 7.0}, {"member": "TiCl3", "note": "CCSD(T) is unsure, since its triples move it by 0.73 eV for this value.", "ωB97M-V": 9.18, "PBE0-D3(BJ)": 8.98, "r²SCAN-D4": 8.67, "B2GP-PLYP-D3(BJ)": 8.76, "CCSD(T)": 8.86}, {"member": "TiCl4", "ωB97M-V": 11.32, "PBE0-D3(BJ)": 11.15, "r²SCAN-D4": 11.11, "B2GP-PLYP-D3(BJ)": 11.29, "CCSD(T)": 11.39}], "agreement": {"margin": 0.05, "all methods": {"on_each_member's_sign": {"agree": 3, "disagree": 0}, "on_each_pair's_order": {"agree": 3, "disagree": 0}}, "PBE0-D3(BJ) against ωB97M-V": {"on_each_member's_sign": {"agree": 3, "disagree": 0}, "on_each_pair's_order": {"agree": 3, "disagree": 0}, "mean_difference": -0.0733, "mean_absolute_difference_as_percent_of_the_mean_size": 1.9, "mean_absolute_difference_in_changes_between_members_as_percent_of_their_mean_size": 7.9}, "r²SCAN-D4 against ωB97M-V": {"on_each_member's_sign": {"agree": 3, "disagree": 0}, "on_each_pair's_order": {"agree": 3, "disagree": 0}, "mean_difference": -0.15, "mean_absolute_difference_as_percent_of_the_mean_size": 3.6, "mean_absolute_difference_in_changes_between_members_as_percent_of_their_mean_size": 17.7}, "B2GP-PLYP-D3(BJ) against ωB97M-V": {"on_each_member's_sign": {"agree": 3, "disagree": 0}, "on_each_pair's_order": {"agree": 3, "disagree": 0}, "mean_difference": -0.133, "mean_absolute_difference_as_percent_of_the_mean_size": 1.8, "mean_absolute_difference_in_changes_between_members_as_percent_of_their_mean_size": 10.7}, "CCSD(T) against ωB97M-V": {"on_each_member's_sign": {"agree": 3, "disagree": 0}, "on_each_pair's_order": {"agree": 3, "disagree": 0}, "mean_difference": -0.0533, "mean_absolute_difference_as_percent_of_the_mean_size": 1.8, "mean_absolute_difference_in_changes_between_members_as_percent_of_their_mean_size": 9.3}}}, {"quantity": "the adiabatic electron affinity, in eV", "methods_and_checks": ["Single points in PySCF, in a triple-zeta basis with diffuse functions (quadruple zeta for CCSD(T)), on ωB97X-D3(BJ) structures, with a shared spin–orbit shift and, unless the value is vertical, zero-point energy. A member may never have been made. Each ion has the lowest form that any start reached. Other isomers weren't searched for, and may lie lower. The check that follows covers only the members that are marked as within it. On 36 measured adiabatic electron affinities of transition metals' compounds (mostly oxides and carbonyls, with only two halides), ωB97M-V is off by a mean of 0.20 eV (9.8%), which passes the limit of 12% that was set beforehand, as do its trends."], "members": [{"member": "TiCl", "ωB97M-V": 1.16, "PBE0-D3(BJ)": 0.98, "r²SCAN-D4": 0.88, "B2GP-PLYP-D3(BJ)": 1.13, "CCSD(T)": 1.29}, {"member": "TiCl3", "ωB97M-V": 2.18, "PBE0-D3(BJ)": 2.04, "r²SCAN-D4": 1.84, "B2GP-PLYP-D3(BJ)": 2.0, "CCSD(T)": 1.96}, {"member": "TiCl4", "note": "ωB97M-V is 0.38 eV from CCSD(T) for this value, so the main value is unsure. CCSD(T) is unsure, since its triples move it by 0.69 eV for this value.", "ωB97M-V": 3.11, "PBE0-D3(BJ)": 2.84, "r²SCAN-D4": 2.45, "B2GP-PLYP-D3(BJ)": 2.64, "CCSD(T)": 2.73}], "agreement": {"margin": 0.05, "all methods": {"on_each_member's_sign": {"agree": 3, "disagree": 0}, "on_each_pair's_order": {"agree": 3, "disagree": 0}}, "PBE0-D3(BJ) against ωB97M-V": {"on_each_member's_sign": {"agree": 3, "disagree": 0}, "on_each_pair's_order": {"agree": 3, "disagree": 0}, "mean_difference": -0.197, "mean_absolute_difference_as_percent_of_the_mean_size": 9.1, "mean_absolute_difference_in_changes_between_members_as_percent_of_their_mean_size": 6.7}, "r²SCAN-D4 against ωB97M-V": {"on_each_member's_sign": {"agree": 3, "disagree": 0}, "on_each_pair's_order": {"agree": 3, "disagree": 0}, "mean_difference": -0.427, "mean_absolute_difference_as_percent_of_the_mean_size": 19.8, "mean_absolute_difference_in_changes_between_members_as_percent_of_their_mean_size": 19.5}, "B2GP-PLYP-D3(BJ) against ωB97M-V": {"on_each_member's_sign": {"agree": 3, "disagree": 0}, "on_each_pair's_order": {"agree": 3, "disagree": 0}, "mean_difference": -0.227, "mean_absolute_difference_as_percent_of_the_mean_size": 10.5, "mean_absolute_difference_in_changes_between_members_as_percent_of_their_mean_size": 22.6}, "CCSD(T) against ωB97M-V": {"on_each_member's_sign": {"agree": 3, "disagree": 0}, "on_each_pair's_order": {"agree": 3, "disagree": 0}, "mean_difference": -0.157, "mean_absolute_difference_as_percent_of_the_mean_size": 11.3, "mean_absolute_difference_in_changes_between_members_as_percent_of_their_mean_size": 26.2}}}, {"quantity": "the peak of the total cross section for ionisation by electrons, in Å²", "methods_and_checks": ["The binary-encounter-Bethe (BEB) model, on PySCF's Hartree–Fock orbitals with its threshold moved to DFT's ionisation energy, or on G₀W₀'s levels from ωB97X-D3(BJ). Both have core potentials beyond Ne. On 1 measured peak cross section of a transition metal's compound, BEB on Hartree–Fock's levels is off by 0.30 Å² (2.0%), but that is too few to judge."], "members": [{"member": "TiCl", "BEB on Hartree–Fock's levels": 7.6, "BEB on G₀W₀'s levels": 8.77}, {"member": "TiCl3", "BEB on Hartree–Fock's levels": 12.0, "BEB on G₀W₀'s levels": 13.5}, {"member": "TiCl4", "BEB on Hartree–Fock's levels": 14.7, "BEB on G₀W₀'s levels": 16.5}], "agreement": {"BEB on G₀W₀'s levels against BEB on Hartree–Fock's levels": {"on_each_member's_sign": {"agree": 3, "disagree": 0}, "on_each_pair's_order": {"agree": 3, "disagree": 0}, "mean_difference": 1.49, "mean_absolute_difference_as_percent_of_the_mean_size": 13.0, "mean_absolute_difference_in_changes_between_members_as_percent_of_their_mean_size": 8.9}}}, {"quantity": "the mean static electronic polarisability, in Å³", "methods_and_checks": ["ωB97M-V without its VV10 term, in PySCF, with all electrons in x2c-TZVPPall and diffuse functions. The polarisability is the electronic part alone, from the dipole in small static fields. The check that follows covers only the members that are marked as within it. On 16 measured polarisabilities (of hydrides, halides, three metallocenes and OsO4), ωB97M-V is off by a mean of 0.31 Å³ (3.6%), which passes the limit of 6% that was set beforehand, as do its trends."], "members": [{"member": "TiCl", "ωB97M-V": 15.5}, {"member": "TiCl3", "ωB97M-V": 11.4}, {"member": "TiCl4", "ωB97M-V": 13.9}]}]}